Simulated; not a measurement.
{"series": "A free film of ZrO2 with faces that come from the fluorite cube's {111}, 5 layers of cations thick, at its crystal's own lattice, with 1 × (O added as a peroxide) on each face of the cell", "what_changes": "the phase and its face", "about": "These values are gathered from the members' own records, and the series may have further members that aren't given here. A pair of members is compared in the methods that have both. The methods disagree on it if two put it in opposite orders, each by more than any stated margin, and it's otherwise too close to tell if one is within that margin. Signs are counted likewise. A percentage is null where the mean size is within the margin. Agreement between methods doesn't show that they're right.", "quantities": [{"quantity": "the mean surface energy of its two faces, against free O2 at 0 K, in J/m²", "methods_and_checks": ["Single points, in VASP unless another code is named, on r²SCAN+rVV10 structures that the learned potential PET-MAD searched, at 0 K with static nuclei. One-shot HSE06 is HSE06's energy and levels on r²SCAN+rVV10's orbitals, without self-consistency. It hasn't been checked against measurements. A search with twice the effort, from another seed, found a lower form, by over 0.02 J/m², in 3 of 34 films with an ending or moved ions that keep their phase. The largest gain was 0.09 J/m², or 8% of their mean surface energy. The records give the forms so found, but a film with no such start may have missed as much."], "members": [{"member": "monoclinic (P2₁/c), (-111)", "r²SCAN+rVV10": 1.411, "r²SCAN": 1.223, "PBEsol": 1.103, "LDA": 1.203, "one-shot HSE06": 1.159}, {"member": "monoclinic (P2₁/c), (111)", "r²SCAN+rVV10": 1.626, "r²SCAN": 1.438, "PBEsol": 1.332, "LDA": 1.462, "one-shot HSE06": 1.386}, {"member": "polar orthorhombic (Pca2₁), (111)", "note": "A film that we count as having left this phase is 0.07 J/m² lower in r²SCAN+rVV10. Its faces have over 11 μC/cm² of uncancelled charge."}, {"member": "tetragonal (P4₂/nmc), (101)", "r²SCAN+rVV10": 1.438, "r²SCAN": 1.245, "PBEsol": 1.139, "LDA": 1.254, "one-shot HSE06": 1.182}], "agreement": {"margin": 0.02, "all methods": {"on_each_member's_sign": {"agree": 3, "disagree": 0}, "on_each_pair's_order": {"agree": 3, "disagree": 0}}, "r²SCAN against r²SCAN+rVV10": {"on_each_member's_sign": {"agree": 3, "disagree": 0}, "on_each_pair's_order": {"agree": 3, "disagree": 0}, "mean_difference": -0.19, "mean_absolute_difference_as_percent_of_the_mean_size": 12.7, "mean_absolute_difference_in_changes_between_members_as_percent_of_their_mean_size": 2.3}, "PBEsol against r²SCAN+rVV10": {"on_each_member's_sign": {"agree": 3, "disagree": 0}, "on_each_pair's_order": {"agree": 3, "disagree": 0}, "mean_difference": -0.3, "mean_absolute_difference_as_percent_of_the_mean_size": 20.1, "mean_absolute_difference_in_changes_between_members_as_percent_of_their_mean_size": 6.5}, "LDA against r²SCAN+rVV10": {"on_each_member's_sign": {"agree": 3, "disagree": 0}, "on_each_pair's_order": {"agree": 3, "disagree": 0}, "mean_difference": -0.185, "mean_absolute_difference_as_percent_of_the_mean_size": 12.4, "mean_absolute_difference_in_changes_between_members_as_percent_of_their_mean_size": 20.5}, "one-shot HSE06 against r²SCAN+rVV10": {"on_each_member's_sign": {"agree": 3, "disagree": 0}, "on_each_pair's_order": {"agree": 3, "disagree": 0}, "mean_difference": -0.249, "mean_absolute_difference_as_percent_of_the_mean_size": 16.7, "mean_absolute_difference_in_changes_between_members_as_percent_of_their_mean_size": 7.4}}}, {"quantity": "the film's energy over the compound's usual crystal, against free O2 at 0 K, in meV per cation", "methods_and_checks": ["Single points, in VASP unless another code is named, on r²SCAN+rVV10 structures that the learned potential PET-MAD searched, at 0 K with static nuclei. One-shot HSE06 is HSE06's energy and levels on r²SCAN+rVV10's orbitals, without self-consistency. It hasn't been checked against measurements. A search with twice the effort, from another seed, found a lower form, by over 0.02 J/m², in 3 of 34 films with an ending or moved ions that keep their phase. The largest gain was 0.09 J/m², or 8% of their mean surface energy. The records give the forms so found, but a film with no such start may have missed as much."], "members": [{"member": "monoclinic (P2₁/c), (-111)", "r²SCAN+rVV10": 390.9, "r²SCAN": 338.8, "PBEsol": 305.6, "LDA": 333.3, "one-shot HSE06": 321.0}, {"member": "monoclinic (P2₁/c), (111)", "r²SCAN+rVV10": 501.4, "r²SCAN": 443.5, "PBEsol": 410.8, "LDA": 450.8, "one-shot HSE06": 427.6}, {"member": "polar orthorhombic (Pca2₁), (111)", "note": "A film that we count as having left this phase is 0.07 J/m² lower in r²SCAN+rVV10. Its faces have over 11 μC/cm² of uncancelled charge.", "r²SCAN+rVV10": 497.8, "r²SCAN": 454.8, "PBEsol": 430.3, "LDA": 457.0, "one-shot HSE06": 454.0}, {"member": "tetragonal (P4₂/nmc), (101)", "r²SCAN+rVV10": 469.1, "r²SCAN": 433.1, "PBEsol": 401.8, "LDA": 410.5, "one-shot HSE06": 432.1}], "agreement": {"margin": 3.0, "all methods": {"on_each_member's_sign": {"agree": 4, "disagree": 0}, "on_each_pair's_order": {"agree": 4, "disagree": 2}}, "r²SCAN against r²SCAN+rVV10": {"on_each_member's_sign": {"agree": 4, "disagree": 0}, "on_each_pair's_order": {"agree": 5, "disagree": 1}, "mean_difference": -47.2, "mean_absolute_difference_as_percent_of_the_mean_size": 10.2, "mean_absolute_difference_in_changes_between_members_as_percent_of_their_mean_size": 20.8}, "PBEsol against r²SCAN+rVV10": {"on_each_member's_sign": {"agree": 4, "disagree": 0}, "on_each_pair's_order": {"agree": 5, "disagree": 1}, "mean_difference": -77.7, "mean_absolute_difference_as_percent_of_the_mean_size": 16.7, "mean_absolute_difference_in_changes_between_members_as_percent_of_their_mean_size": 24.3}, "LDA against r²SCAN+rVV10": {"on_each_member's_sign": {"agree": 4, "disagree": 0}, "on_each_pair's_order": {"agree": 5, "disagree": 1}, "mean_difference": -51.9, "mean_absolute_difference_as_percent_of_the_mean_size": 11.2, "mean_absolute_difference_in_changes_between_members_as_percent_of_their_mean_size": 16.8}, "one-shot HSE06 against r²SCAN+rVV10": {"on_each_member's_sign": {"agree": 4, "disagree": 0}, "on_each_pair's_order": {"agree": 4, "disagree": 2}, "mean_difference": -56.1, "mean_absolute_difference_as_percent_of_the_mean_size": 12.1, "mean_absolute_difference_in_changes_between_members_as_percent_of_their_mean_size": 37.9}}}, {"quantity": "the film's gap, in eV", "methods_and_checks": ["Single points, in VASP unless another code is named, on r²SCAN+rVV10 structures that the learned potential PET-MAD searched, at 0 K with static nuclei. One-shot HSE06 is HSE06's energy and levels on r²SCAN+rVV10's orbitals, without self-consistency. The crystals' ionisation energies in HSE06, one-shot or self-consistent, against 9 from photoemission on oxides and GaN: 7% off on average (our mark is 10%), and 3 are too large in size; the changes between them are 71% off (mark 50%), and 24 of 27 go the right way. This missed our marks. A search with twice the effort, from another seed, found a lower form, by over 0.02 J/m², in 3 of 34 films with an ending or moved ions that keep their phase. The largest gain was 0.09 J/m², or 8% of their mean surface energy. The records give the forms so found, but a film with no such start may have missed as much. One-shot gaps are wider than self-consistent ones by 10% in TiO2, 32% in CeO2, and within 5% of them in our other compounds that had both."], "members": [{"member": "monoclinic (P2₁/c), (-111)", "r²SCAN+rVV10": 4.14, "one-shot HSE06": 5.34}, {"member": "monoclinic (P2₁/c), (111)", "r²SCAN+rVV10": 3.41, "one-shot HSE06": 4.77}, {"member": "polar orthorhombic (Pca2₁), (111)", "note": "A film that we count as having left this phase is 0.07 J/m² lower in r²SCAN+rVV10. Its faces have over 11 μC/cm² of uncancelled charge.", "r²SCAN+rVV10": 1.91, "one-shot HSE06": 3.33}, {"member": "tetragonal (P4₂/nmc), (101)", "r²SCAN+rVV10": 3.26, "one-shot HSE06": 4.63}], "agreement": {"margin": 0.05, "one-shot HSE06 against r²SCAN+rVV10": {"on_each_member's_sign": {"agree": 4, "disagree": 0}, "on_each_pair's_order": {"agree": 6, "disagree": 0}, "mean_difference": 1.34, "mean_absolute_difference_as_percent_of_the_mean_size": 42.1, "mean_absolute_difference_in_changes_between_members_as_percent_of_their_mean_size": 9.8}}}, {"quantity": "the crystal's ionisation energy through the film's faces, as their mean, in eV", "methods_and_checks": ["Single points, in VASP unless another code is named, on r²SCAN+rVV10 structures that the learned potential PET-MAD searched, at 0 K with static nuclei. One-shot HSE06 is HSE06's energy and levels on r²SCAN+rVV10's orbitals, without self-consistency. The crystals' ionisation energies in HSE06, one-shot or self-consistent, against 9 from photoemission on oxides and GaN: 7% off on average (our mark is 10%), and 3 are too large in size; the changes between them are 71% off (mark 50%), and 24 of 27 go the right way. This missed our marks. A search with twice the effort, from another seed, found a lower form, by over 0.02 J/m², in 3 of 34 films with an ending or moved ions that keep their phase. The largest gain was 0.09 J/m², or 8% of their mean surface energy. The records give the forms so found, but a film with no such start may have missed as much. One-shot gaps are wider than self-consistent ones by 10% in TiO2, 32% in CeO2, and within 5% of them in our other compounds that had both."], "members": [{"member": "monoclinic (P2₁/c), (-111)", "r²SCAN+rVV10": 7.37, "one-shot HSE06": 8.1}, {"member": "monoclinic (P2₁/c), (111)", "r²SCAN+rVV10": 7.45, "one-shot HSE06": 8.18}, {"member": "polar orthorhombic (Pca2₁), (111)", "note": "A film that we count as having left this phase is 0.07 J/m² lower in r²SCAN+rVV10. Its faces have over 11 μC/cm² of uncancelled charge."}, {"member": "tetragonal (P4₂/nmc), (101)", "r²SCAN+rVV10": 8.19, "one-shot HSE06": 8.91}], "agreement": {"margin": 0.05, "one-shot HSE06 against r²SCAN+rVV10": {"on_each_member's_sign": {"agree": 3, "disagree": 0}, "on_each_pair's_order": {"agree": 3, "disagree": 0}, "mean_difference": 0.727, "mean_absolute_difference_as_percent_of_the_mean_size": 9.5, "mean_absolute_difference_in_changes_between_members_as_percent_of_their_mean_size": 1.2}}}, {"quantity": "the energy of the change from the bare film, against free O2 at 0 K, in eV for each (O added as a peroxide)", "methods_and_checks": ["Single points, in VASP unless another code is named, on r²SCAN+rVV10 structures that the learned potential PET-MAD searched, at 0 K with static nuclei. One-shot HSE06 is HSE06's energy and levels on r²SCAN+rVV10's orbitals, without self-consistency. It hasn't been checked against measurements. A search with twice the effort, from another seed, found a lower form, by over 0.02 J/m², in 3 of 34 films with an ending or moved ions that keep their phase. The largest gain was 0.09 J/m², or 8% of their mean surface energy. The records give the forms so found, but a film with no such start may have missed as much."], "members": [{"member": "monoclinic (P2₁/c), (-111)", "r²SCAN+rVV10": 0.135, "r²SCAN": 0.23, "PBEsol": 0.059, "LDA": -0.25, "one-shot HSE06": 0.32}, {"member": "monoclinic (P2₁/c), (111)", "r²SCAN+rVV10": 0.19, "r²SCAN": 0.301, "PBEsol": 0.152, "LDA": -0.177, "one-shot HSE06": 0.445}, {"member": "polar orthorhombic (Pca2₁), (111)", "note": "A film that we count as having left this phase is 0.07 J/m² lower in r²SCAN+rVV10. Its faces have over 11 μC/cm² of uncancelled charge.", "r²SCAN+rVV10": 0.093, "r²SCAN": 0.196, "PBEsol": 0.092, "LDA": -0.212, "one-shot HSE06": 0.359}, {"member": "tetragonal (P4₂/nmc), (101)", "r²SCAN+rVV10": -0.064, "r²SCAN": 0.017, "PBEsol": -0.149, "LDA": -0.446, "one-shot HSE06": 0.063}], "agreement": {"margin": 0.03, "all methods": {"on_each_member's_sign": {"agree": 0, "disagree": 4}, "on_each_pair's_order": {"agree": 5, "disagree": 1}}, "r²SCAN against r²SCAN+rVV10": {"on_each_member's_sign": {"agree": 3, "disagree": 0, "too_close_to_tell": 1}, "on_each_pair's_order": {"agree": 6, "disagree": 0}, "mean_difference": 0.0975, "mean_absolute_difference_as_percent_of_the_mean_size": 80.9, "mean_absolute_difference_in_changes_between_members_as_percent_of_their_mean_size": 12.2}, "PBEsol against r²SCAN+rVV10": {"on_each_member's_sign": {"agree": 4, "disagree": 0}, "on_each_pair's_order": {"agree": 5, "disagree": 1}, "mean_difference": -0.05, "mean_absolute_difference_as_percent_of_the_mean_size": 41.5, "mean_absolute_difference_in_changes_between_members_as_percent_of_their_mean_size": 36.1}, "LDA against r²SCAN+rVV10": {"on_each_member's_sign": {"agree": 1, "disagree": 3}, "on_each_pair's_order": {"agree": 5, "disagree": 1}, "mean_difference": -0.36, "mean_absolute_difference_as_percent_of_the_mean_size": 298.5, "mean_absolute_difference_in_changes_between_members_as_percent_of_their_mean_size": 31.7}, "one-shot HSE06 against r²SCAN+rVV10": {"on_each_member's_sign": {"agree": 3, "disagree": 1}, "on_each_pair's_order": {"agree": 5, "disagree": 1}, "mean_difference": 0.208, "mean_absolute_difference_as_percent_of_the_mean_size": 172.8, "mean_absolute_difference_in_changes_between_members_as_percent_of_their_mean_size": 60.6}}}, {"quantity": "the mean surface stress, in N/m", "methods_and_checks": ["Single points, in VASP unless another code is named, on r²SCAN+rVV10 structures that the learned potential PET-MAD searched, at 0 K with static nuclei. One-shot HSE06 is HSE06's energy and levels on r²SCAN+rVV10's orbitals, without self-consistency. It hasn't been checked against measurements. A search with twice the effort, from another seed, found a lower form, by over 0.02 J/m², in 3 of 34 films with an ending or moved ions that keep their phase. The largest gain was 0.09 J/m², or 8% of their mean surface energy. The records give the forms so found, but a film with no such start may have missed as much."], "members": [{"member": "monoclinic (P2₁/c), (-111)", "r²SCAN+rVV10": 1.36}, {"member": "monoclinic (P2₁/c), (111)", "r²SCAN+rVV10": 2.87}, {"member": "polar orthorhombic (Pca2₁), (111)", "note": "A film that we count as having left this phase is 0.07 J/m² lower in r²SCAN+rVV10. Its faces have over 11 μC/cm² of uncancelled charge."}, {"member": "tetragonal (P4₂/nmc), (101)", "r²SCAN+rVV10": 3.07}]}]}